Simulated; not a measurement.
{"formula": "LaScO2Se", "space_group": "Cmcm", "property": "spin–orbit splittings at the band edges", "method": {"name": "r²SCAN with spin–orbit coupling", "program": "dft", "known_error": "In our tests on 11 semiconductors with no atom heavier than tellurium, r²SCAN's split-off energies were typically 5% under the measured ones (in Carrier and Wei, arXiv:cond-mat/0403409), while its gaps are usually too narrow, and its spin splittings have had only one test against measurement (Sakano et al., arXiv:1205.3005)."}, "notes": ["The bands, and so the gap, were made self-consistent with spin–orbit coupling, with no atom moved.", "The crystal has an inversion, which with time reversal keeps every level twofold, so no band's spins are split.", "Coordinates of k are in the reciprocal axes of the conventional cell.", "The remaining notes are on the crystal's structure and ground state.", "The gap in r²SCAN is typically 20 to 30% too narrow, by our tests."], "values": {"r²SCAN_gap_without_the_coupling_eV": 2.63, "r²SCAN_gap_with_the_coupling_eV": 2.53, "valence_top_at": "Γ", "conduction_bottom_at": "near k = (0, 0.67, 0)", "valence_spin_splitting_meV": 0, "valence_spin_splitting_coefficient_α_eV_Å": 0, "conduction_spin_splitting_meV": 0, "conduction_spin_splitting_coefficient_α_eV_Å": 0}, "structure": {"cell": {"a": 5.478, "b": 12.254, "c": 5.397}, "sites": [["La", "4c", 0, 0.1125, 0.25], ["Sc", "4c", 0, 0.4316, 0.25], ["O", "8e", 0.2643, 0, 0], ["Se", "4c", 0, 0.7502, 0.25]], "relaxed_in": "r²SCAN", "starting_structure": "a calculated one from the Alexandria database"}, "ground_state": {"method": "r²SCAN", "program": "dft", "energy_above_hull_meV_per_atom": 95, "magnetic_order": "none"}, "notes_on_the_results": {"notes": ["Without the coupling, neither edge is a threefold level that lies clear of the other bands, so no split-off energy is given."]}, "run_times": {"this_property": ["r²SCAN+SOC single point with band energies (10 atoms, 75 k-points, with a search for the band edges over many further k-points): 14 s on 16 vCPUs (AMD EPYC)."]}}